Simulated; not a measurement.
{"formula": "AgI", "space_group": "P6_3mc", "property": "electric field gradients and quadrupole couplings", "method": {"name": "r²SCAN+rVV10", "program": "dft", "known_error": "In our tests on 74 crystals, 83 quadrupole couplings of various elements lay typically 10% from the measured ones, and within 25% four times in five, though small ones can be far off."}, "notes": ["The gradients are for atoms at rest. Vzz is the tensor's principal value of largest size. A coupling is the size of eQVzz/h, for the isotope's tabulated quadrupole moment Q (Stone, IAEA, INDC(NDS)-0833, 2021). A site's number counts its element's sites in the structure's order.", "Spin–orbit coupling is left out, which can move the gradients at and beside I. In our tests it moved some heavy elements' by next to nothing, and Bi's in Bi₂Se₃ by over half.", "The remaining notes are on the crystal's structure and ground state.", "r²SCAN+rVV10 puts Cu's and Ag's filled d levels too high, so such a compound's gap is typically 1 to 2 eV too narrow, and can close.", "With spin–orbit coupling a gap in r²SCAN+rVV10 is usually too narrow, so it needn't be nearer the real one than the gap without."], "values": {"sites": {"Ag1": {"Vzz_1e21_V_per_m2": -1.2, "asymmetry": 0.0}, "Ag2": {"Vzz_1e21_V_per_m2": -1.18, "asymmetry": 0.0}, "I1": {"Vzz_1e21_V_per_m2": 19.4, "asymmetry": 0.0, "Vzz_axis": "along c (towards a neighbouring Ag)", "isotope": "127I", "quadrupole_coupling_size_MHz": 322, "highest_NQR_line_MHz": 96.7}, "I2": {"Vzz_1e21_V_per_m2": 19.6, "asymmetry": 0.0, "Vzz_axis": "along c (towards a neighbouring Ag)", "isotope": "127I", "quadrupole_coupling_size_MHz": 327, "highest_NQR_line_MHz": 98.0}}}, "structure": {"cell": {"a": 4.443, "c": 14.875}, "sites": [["Ag", "2a", 0, 0, 0], ["Ag", "2b", "1/3", "2/3", 0.1027], ["I", "2a", 0, 0, 0.1923], ["I", "2b", "1/3", "2/3", 0.9102]], "relaxed_in": "r²SCAN+rVV10", "starting_structure": "a calculated one from the Materials Project"}, "ground_state": {"method": "r²SCAN+rVV10", "program": "dft", "energy_above_hull_meV_per_atom": 0, "magnetic_order": "none"}, "notes_on_the_results": {"notes": ["By Löwdin's projections, I1's p orbital along the axis of Vzz holds 1.74 electrons, and the two across it 1.84 each on average; I2's p orbital along the axis of Vzz holds 1.74 electrons, and the two across it 1.84 each on average. These counts move charge from anions to cations, so they compare only between sites with like neighbours, and to about 0.03 electron. In our tests an imbalance of under 0.2 electron followed the gradient poorly."]}, "run_times": {"this_property": ["r²SCAN+rVV10 single point with electric field gradients (8 atoms, 243 k-points): 22 s on 4 vCPUs (AMD EPYC).", "r²SCAN+rVV10 single point (8 atoms, 243 k-points): 26 s on 4 vCPUs (AMD EPYC).", "Together these used 3.2 vCPU-minutes."]}}